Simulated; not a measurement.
{"formula": "KPtPaSe3", "space_group": "Cmcm", "property": "effective masses", "method": {"name": "r²SCAN+rVV10 without spin–orbit coupling or phonons, as the bare bands' conductivity masses, averaged over each edge's carriers at 300 K", "program": "The DFT code and BoltzTraP2 26.3.1"}, "notes": ["A carrier's mass is the harmonic mean over directions.", "The distance to the next band is the least at one k-point, among the states within 0.1 eV of the edge.", "Values are capped at 50 mₑ. A heavier mass is only rough, and the interpolation's noise can make it far too light.", "In reality an actinide's 5f bands are much changed by spin–orbit coupling and by correlation, which are left out, so the figures for any edge that is made of them are only a rough guide.", "Coordinates of k are in the reciprocal axes of the conventional cell.", "The remaining notes are on the crystal's structure and ground state.", "Few compounds of Pa have been made, so a missing competing phase is likelier than usual.", "The ground state's two gaps alone don't show whether spin–orbit coupling has inverted the bands.", "With spin–orbit coupling a gap in r²SCAN+rVV10 is usually too narrow, unless the bands are inverted, so it needn't be nearer the real one than the gap without."], "caution": "Some of these results are doubtful; see the notes after them.", "values": {"electron_mass_mₑ": 12, "electron_masses_by_direction_mₑ": {"along a": 4.6, "along c": "over 50", "along b": "over 50"}, "electron_density_of_states_mass_mₑ": 16, "effective_density_of_conduction_states_at_300_K_per_cm3": 1.6e+21, "conduction_bottom_at": "zone-boundary point k = (0.5, 0.5, 0)", "distance_to_the_next_conduction_band_eV": 0.0, "hole_mass_mₑ": 1.4, "hole_masses_by_direction_mₑ": {"along a": 0.57, "along c": 3.1, "along b": "over 50"}, "hole_density_of_states_mass_mₑ": 3.1, "effective_density_of_valence_states_at_300_K_per_cm3": 1.4e+20, "valence_top_at": "zone-boundary point k = (0, 1, 0)", "distance_to_the_next_valence_band_eV": 0.03}, "structure": {"cell": {"a": 4.045, "b": 14.624, "c": 10.287}, "sites": [["K", "4c", 0, 0.2474, 0.25], ["Pt", "4c", 0, 0.5284, 0.25], ["Pa", "4a", 0, 0, 0], ["Se", "4c", 0, 0.9229, 0.25], ["Se", "8f", 0, 0.368, 0.5535]], "relaxed_in": "r²SCAN+rVV10", "starting_structure": "a calculated one from the Alexandria database"}, "ground_state": {"method": "r²SCAN+rVV10", "program": "dft", "energy_above_hull_meV_per_atom": 11, "magnetic_order": "none"}, "notes_on_the_results": {"notes": ["Electrons, whose edge lies at the zone-boundary point k = (0.5, 0.5, 0): 4.59 mₑ along a, 51 along c and 230 along b, with a harmonic mean of 12.4. Their density-of-states mass, with all bands and valleys, is 15.8 mₑ. At the edge's own wavevector, the next band lies 0.04 eV higher. Among the states within 0.1 eV of the edge, that vertical distance falls to zero.", "Holes, whose edge lies at the zone-boundary point k = (0, 1, 0): 0.57 mₑ along a, 3.14 along c and 80 along b, with a harmonic mean of 1.44. Their density-of-states mass, with all bands and valleys, is 3.08 mₑ. At the edge's own wavevector, the next band lies 0.26 eV lower. Among the states within 0.1 eV of the edge, that vertical distance falls to about 0.03 eV.", "HSE06 puts the conduction bottom near k = (0.33, 1, 0), so the electrons' masses may differ from these.", "The gap of these bands, 0.49 eV, is well under HSE06's with spin–orbit coupling, 1.14, so their edges may be other states than the real ones, or have other shapes.", "The remaining notes are on the crystal's structure and ground state.", "In r²SCAN+rVV10, a gap as narrow as this crystal's is often half the real one, or less."], "on_the_method": {"known_error": "We have no test on bands as narrow as its electrons', whose masses depend strongly on the functional, and whose real carriers often hop as small polarons."}}, "run_times": {"this_property": ["r²SCAN+rVV10 single point with band energies, 5 runs (12 atoms, 96 k-points): from 13 s (bands at 42 k-points) to 75 s (bands at 320 k-points) on 16 vCPUs, summing to 3.0 min.", "BoltzTraP2, band interpolation and Boltzmann transport (12 atoms, 11 bands, 488 irreducible k-points): 7 s on 4 vCPUs (AMD EPYC).", "Together these used 48 vCPU-minutes."]}}